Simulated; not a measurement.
{"formula": "Na3NpO4", "space_group": "Fmmm", "property": "electric field gradients and quadrupole couplings", "method": {"name": "r²SCAN+U (U = 1 eV on Np)", "program": "dft", "known_error": "In our tests on 74 crystals, none a known magnet or with a U, 83 quadrupole couplings lay typically 10% from the measured ones, but small ones can be far off, and in four salts with nearly degenerate d orbitals Fe's Mössbauer splittings were mostly 1.6 to 3 times too large."}, "notes": ["The gradients are for atoms at rest. Vzz is the tensor's principal value of largest size. A coupling is the size of eQVzz/h, for the isotope's tabulated quadrupole moment Q (Stone, IAEA, INDC(NDS)-0833, 2021). A site's number counts its element's sites in the structure's order.", "Spin–orbit coupling is left out, which can move the gradients at and beside Np. In our tests it moved some heavy elements' by next to nothing, and Bi's in Bi₂Se₃ by over half.", "The gradients are those of the magnetic state, whose order, uneven filling of the orbitals or slight distortion can give a site a gradient or an asymmetry that the structure's symmetry forbids. Where it makes a site's atoms differ, the largest is given. An NQR line leaves out the hyperfine field of that order, which would split it.", "The remaining notes are on the crystal's structure and ground state.", "The ground state's moments on neptunium are the spins alone, without the orbital moments that spin–orbit coupling brings. The real moments on neptunium, and their order, may be quite different, or they may vanish.", "With spin–orbit coupling a gap in r²SCAN+U is usually too narrow, so it needn't be nearer the real one than the gap without.", "r²SCAN+U can choose the wrong magnetic order, or give one to a crystal that really has none."], "caution": "Some of these results are doubtful; see the notes after them.", "structure": {"cell": {"a": 6.661, "b": 9.509, "c": 13.371}, "sites": [["Na", "8e", 0.25, 0.25, 0], ["Na", "8f", 0.25, 0.25, 0.25], ["Na", "8i", 0, 0, 0.117], ["Np", "8i", 0, 0, 0.3687], ["O", "8d", 0.25, 0, 0.25], ["O", "8g", 0.2776, 0, 0], ["O", "16m", 0, 0.2072, 0.3724]], "relaxed_in": "r²SCAN+U (U = 1 eV on Np)", "starting_structure": "a measured one from the Crystallography Open Database"}, "values": {"sites": {"Na1": {"Vzz_1e21_V_per_m2": -1.04, "asymmetry": 0.54, "isotope": "23Na", "quadrupole_coupling_size_MHz": 2.62, "highest_NQR_line_MHz": 1.37}, "Na2": {"Vzz_1e21_V_per_m2": -0.37, "asymmetry": 0.36, "Vzz_axis": "towards a neighbouring O", "isotope": "23Na", "quadrupole_coupling_size_MHz": 0.939, "highest_NQR_line_MHz": 0.479}, "Na3": {"Vzz_1e21_V_per_m2": 1.67, "asymmetry": 0.15, "Vzz_axis": "along b", "isotope": "23Na", "quadrupole_coupling_size_MHz": 4.21, "highest_NQR_line_MHz": 2.11}, "Np": {"Vzz_1e21_V_per_m2": null}, "O1": {"Vzz_1e21_V_per_m2": -2.91, "asymmetry": 0.3, "isotope": "17O", "quadrupole_coupling_size_MHz": 1.8, "highest_NQR_line_MHz": 0.531}, "O2": {"Vzz_1e21_V_per_m2": -2.98, "asymmetry": 0.2, "isotope": "17O", "quadrupole_coupling_size_MHz": 1.84, "highest_NQR_line_MHz": 0.549}, "O3": {"Vzz_1e21_V_per_m2": 2.4, "asymmetry": 0.18, "isotope": "17O", "quadrupole_coupling_size_MHz": 1.48, "highest_NQR_line_MHz": 0.442}}}, "ground_state": {"method": "r²SCAN+U", "program": "dft", "energy_above_hull_meV_per_atom": 0, "magnetic_order": "antiferromagnetic"}, "notes_on_the_results": {"notes": ["In 10²¹ V/m², Vzz comes out as −18.5 (asymmetry 0.84) at Np. That isn't given as a value, since the f shell may be partly filled, and this calculation can't be relied on for which of its orbitals are filled.", "Where the asymmetry is near 1, Vzz's sign and axis say little.", "The remaining notes are on the crystal's structure and ground state.", "An order of the f orbitals strains the crystal by up to 0.4%, which is averaged out in the structure that is given.", "The electrons with a U may settle in several states, and this is the lowest that a search found in this cell.", "The ground state's band edges weren't searched for again with spin–orbit coupling, so its gap with that may be too wide."]}, "run_times": {"this_property": ["r²SCAN+U single point with electric field gradients (32 atoms, 96 k-points, spin-polarised): 67 s on 16 vCPUs (AMD EPYC)."]}}